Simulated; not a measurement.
{"formula": "Ho2NiAs2", "space_group": "P6_3/mmc", "property": "band gap", "method": {"name": "HSE06, without phonons or spin–orbit coupling", "program": "our DFT code", "known_error": "In our tests HSE06 closed several narrow gaps, of up to 0.3 eV, and an optical one of 0.75 eV. A zero can also be false where the real crystal has a lower symmetry."}, "notes": ["The remaining notes are on the crystal's structure and ground state.", "Ho is calculated as trivalent, with its 4f electrons held in the core, so their moment and levels are left out. Its PAW file is pslibrary's, regenerated with an added f projector that was set by agreement with VASP."], "values": {"band_gap_eV": 0.0}, "structure": {"cell": {"a": 4.06, "c": 14.126}, "sites": [["Ho", "4f", "1/3", "2/3", 0.6175], ["Ni", "2b", 0, 0, 0.25], ["As", "2a", 0, 0, 0], ["As", "2c", "1/3", "2/3", 0.25]], "relaxed_in": "r²SCAN", "starting_structure": "a calculated one from the Materials Project"}, "ground_state": {"method": "r²SCAN", "program": "our DFT code", "energy_above_hull_meV_per_atom": 27, "band_gap_eV": 0.0, "magnetic_order_without_4f_moments": "none"}, "run_times": {"this_property": ["Our DFT code, HSE06 single point with band energies (10 atoms, 98 k-points, bands at 2 k-points): 1.8 min on 16 vCPUs (AMD EPYC)."]}}